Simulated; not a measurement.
{"formula": "CrSb", "space_group": "P6_3/mmc", "property": "surface energy and work function", "of": {"face": "(1 0 -1 1)", "terminations": ["Cr, with Sb at 1.26 Å beneath it as cut", "Sb, with Cr at 0.25 Å beneath it as cut"]}, "method": {"name": "r²SCAN on a slab", "program": "dft", "known_error": "In our r²SCAN tests on four faces of Fe and Ni, work functions were 0.25 to 1.0 eV too low, and Fe's mean surface energy matched measurement; other magnets' are untested."}, "notes": ["The slab was started in the crystal's magnetic order, and no other was tried at the face.", "The surface stress is rough: in our test on one face of a metal, it went from 0.8 to 1.9 N/m with the mesh and the thickness.", "The moments are sizes, for each element's outermost atoms, however deep those lie. Each is within a sphere whose radius is about 0.4 of its atom's shortest bond, so a change in that bond at the face changes the value by that alone.", "The cut breaks 18.1 Cr–Sb (2.78 Å) and 3.6 Cr–Cr (2.77 Å) bonds per nm², for the two new faces together.", "The slab's two sides differ, so its energy and stress are their means, and any pair of numbers is in the order of the terminations.", "The slab is bare and stoichiometric. A learned potential (PET-OMat) chose its cut and starting positions, from which r²SCAN relaxed it, with its middle held. A reconstruction may have been missed, and no other thickness was tried.", "The values leave out spin–orbit coupling.", "The remaining notes are on the crystal's structure and ground state.", "r²SCAN can give a metal moments that are too large, or that the real one lacks, and can choose the wrong order.", "r²SCAN's large moments on Cr made several metals' volumes over 5% too large in our tests."], "caution": "The crystal's structure or ground state is in some doubt; see the notes after the results.", "structure": {"cell": {"a": 4.171, "c": 5.541}, "sites": [["Cr", "2a", 0, 0, 0], ["Sb", "2c", "1/3", "2/3", 0.25]], "relaxed_in": "r²SCAN", "starting_structure": "a measured one from the Crystallography Open Database", "slab": {"atoms": 16, "thickness_A": 12.1, "surface_cell": {"a": 4.17, "b": 6.94, "gamma": 72.5}}}, "values": {"mean_surface_energy_J_per_m2": 1.15, "work_function_eV": [3.64, 4.75], "mean_tensile_surface_stress_averaged_over_directions_N_per_m": 0.5, "outer_atoms_move_out_from_slab_middle_A": [{"Cr": -0.16}, {"Sb": -0.07}], "moment_within_spheres_of_topmost_atoms_μB": [{"Cr": 3.77}, {"Cr": 3.57}], "their_moment_within_spheres_in_the_crystal_μB": [{"Cr": 3.24}, {"Cr": 3.24}]}, "ground_state": {"method": "r²SCAN", "program": "dft", "energy_above_hull_meV_per_atom": 0, "magnetic_order": "antiferromagnetic"}, "notes_on_the_results": {"notes": ["Another cut of this face gives 1.11 J/m².", "The remaining notes are on the crystal's structure and ground state.", "Its volume ends 5% larger than in the measured structure from which it began, which is beyond the usual error."]}, "run_times": {"this_property": ["The learned potential PET-OMat, first guess at the structure, which DFT may not use (4 atoms): 7 s on 4 vCPUs (Intel Xeon).", "The learned potential PET-OMat, screening and relaxations of candidate slabs, 3 runs (at most 96 atoms): from 29 s (1 face) to 70 s (13 faces) on 16 vCPUs (Intel Xeon), summing to 2.1 min.", "r²SCAN relaxation in a fixed cell, 6 runs (spin-polarised, cell with vacuum): from 27 s (12 atoms, 81 k-points, 4 steps) to 2.5 min (32 atoms, 30 k-points, 5 steps) on 16 vCPUs (Intel Xeon), summing to 8.7 min.", "r²SCAN single point, 8 runs (spin-polarised): from 28 s (12 atoms, 169 k-points, cell with vacuum) to 2.8 min (24 atoms, 104 k-points, cell with vacuum) on 16 vCPUs (Intel Xeon), summing to 11 min.", "r²SCAN single point, 3 runs (4 atoms, spin-polarised): from 23 s (2,028 k-points) to 2.2 min (2,340 k-points) on 4 vCPUs (Intel Xeon), summing to 4.5 min.", "Together these used 6.3 vCPU-hours.", "These runs were for 6 cuts of its faces together."]}}